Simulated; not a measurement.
{"formula": "C15H15N3O5", "space_group": "P-1", "property": "orbital make-up of the electronic states", "method": {"name": "r²SCAN+rVV10, with Löwdin's projections of the states", "program": "our DFT code", "known_error": "In our tests on 61 crystals, our DFT code and VASP agreed within 0.05 eV on a centre and 1 point on a share nine times in ten, but another choice of orbitals often changes a share by 10 to 60% of itself, and typically moves a centre by 0.1 eV, or by 0.3 for an early metal's d and 0.7 for a metal's p."}, "notes": ["Our DFT code projects the states on free atoms' orbitals, made orthogonal by Löwdin's method, and our own script averages over energy, so counts and shares are approximate.", "A shell's centre is the mean energy of the middle 80% of its filled states, over all its element's atoms, and its marks are the means around their 10% and 90% points. Its count includes its share of the bonds, so a formally empty shell has one too.", "Energies are from the valence-band top, and states are counted down to −12 eV. A shell may have gaps between its marks, so its centre is a mean and needn't be a level. Weight in a distant band can pull a mark far out, and the centre too.", "The shares of the highest filled and the lowest empty state are means over any states that are degenerate with them. Those within 0.3 eV can differ, since a flatter band nearby can outweigh that state.", "The rest of the states lies in shells that aren't named, such as most elements' outer s, or in no orbital, as between the atoms.", "The remaining notes are on the crystal's structure and ground state.", "In a crystal of molecules, the gap in r²SCAN+rVV10 was typically 35 to 45% narrower than by G₀W₀ in our tests."], "caution": "Some of these results are doubtful; see the notes after them.", "structure": {"cell": {"a": 4.778, "b": 10.867, "c": 14.112, "alpha": 69.29, "beta": 88.58, "gamma": 85.93}, "sites": [["C", "2i", 0.0187, 0.2727, 0.1898], ["C", "2i", 0.0316, 0.8308, 0.4501], ["C", "2i", 0.0508, 0.3804, 0.4432], ["C", "2i", 0.0631, 0.8563, 0.7783], ["C", "2i", 0.0761, 0.0467, 0.3145], ["C", "2i", 0.101, 0.8019, 0.1452], ["C", "2i", 0.1103, 0.6316, 0.8932], ["C", "2i", 0.1343, 0.2342, 0.9065], ["C", "2i", 0.1549, 0.6192, 0.6242], ["C", "2i", 0.1891, 0.6946, 0.2439], ["C", "2i", 0.2424, 0.8393, 0.5141], ["C", "2i", 0.2704, 0.8839, 0.8342], ["C", "2i", 0.3021, 0.732, 0.6014], ["C", "2i", 0.3117, 0.669, 0.9449], ["C", "2i", 0.4153, 0.7341, 0.2969], ["H", "2i", 0.0116, 0.6681, 0.296], ["H", "2i", 0.036, 0.8943, 0.1563], ["H", "2i", 0.0607, 0.5295, 0.9158], ["H", "2i", 0.1794, 0.2963, 0.2322], ["H", "2i", 0.1767, 0.4643, 0.4302], ["H", "2i", 0.2248, 0.0873, 0.6723], ["H", "2i", 0.1965, 0.534, 0.6924], ["H", "2i", 0.2662, 0.6041, 0.2318], ["H", "2i", 0.2764, 0.8264, 0.0922], ["H", "2i", 0.3469, 0.9811, 0.8149], ["H", "2i", 0.3544, 0.9274, 0.4952], ["H", "2i", 0.3721, 0.1685, 0.0249], ["H", "2i", 0.3547, 0.3172, 0.5851], ["H", "2i", 0.4172, 0.6002, 1.0122], ["H", "2i", 0.464, 0.7392, 0.6512], ["O", "2i", 0.2154, 0.1383, 0.9906], ["O", "2i", 0.238, 0.3413, 0.8745], ["O", "2i", 0.2905, 0.0739, 0.3467], ["O", "2i", 0.4935, 0.6443, 0.3842], ["O", "2i", 0.4824, 0.1586, 0.7371], ["N", "2i", 0.0519, 0.0684, 0.6396], ["N", "2i", 0.1113, 0.2778, 0.5281], ["N", "2i", 0.3885, 0.7926, 0.916]], "relaxed_in": "r²SCAN+rVV10", "starting_structure": "a measured one from the Crystallography Open Database"}, "values": {"filled_shells": {"C 2p": {"electrons_per_atom": 2.6, "centre_eV": -4.87, "lower_mark_eV": -9.3, "upper_mark_eV": -1.2}, "H 1s": {"electrons_per_atom": 0.6, "centre_eV": -5.61, "lower_mark_eV": -9.6, "upper_mark_eV": -2.6}, "O 2p": {"electrons_per_atom": 4.6, "centre_eV": -3.28, "lower_mark_eV": -7.5, "upper_mark_eV": -0.5}, "N 2p": {"electrons_per_atom": 3.7, "centre_eV": -4.55, "lower_mark_eV": -10.2, "upper_mark_eV": -0.7}}, "shares_within_0.3_eV_of_the_valence_band_top_percent": {"C 2p": 46, "O 2p": 33, "N 2p": 20, "the rest": 1}, "shares_within_0.3_eV_of_the_conduction_band_bottom_percent": {"C 2p": 76, "O 2p": 10, "N 2p": 10, "the rest": 4}, "shares_of_the_highest_filled_state_percent": {"C 2p": 65, "N 2p": 27, "O 2p": 8, "the rest": 1}, "shares_of_the_lowest_empty_state_percent": {"C 2p": 75, "O 2p": 10, "N 2p": 10, "the rest": 4}}, "ground_state": {"method": "r²SCAN+rVV10", "program": "our DFT code", "energy_above_hull_meV_per_atom": 183, "magnetic_order": "none"}, "notes_on_the_results": {"notes": ["What a shell has below the lowest energy that is counted, as in the 2s bands of N, O and F, is left out, so its count can be short. That limit may run through a band here, so the marks and centres of N 2p may depend on it."]}, "run_times": {"this_property": ["Our DFT code, r²SCAN+rVV10 single point with density of states (76 atoms, 54 k-points, 360-point k-mesh for the density of states): 2.5 min on 16 vCPUs (AMD EPYC)."]}}